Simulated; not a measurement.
{"material": "amorphous SiO₂/largely crystalline HfO₂ with an oxide layer of 75% Ti and 25% Ge", "family": "dipole layers between amorphous silica and largely crystalline hafnia", "design": {"dopant": "Ti", "codopant": "Ge", "share": 25}, "added_cations_1e14_per_cm2": {"Ge": 1.81, "Ti": 5.44}, "method": "Learned potentials made this structure. NEP89 quenched the two films, and PET-MAD relaxed them, and then, with every mass set to 25 u, melted the middle of the stack at 5000 K, held it at 3200 K for 4.5 ps, cooled it to 1400 K in 9 ps and then to 100 K, and relaxed it. r²SCAN at 500 eV (PAW, Γ point, dipole correction) then relaxed it for up to 12 steps, towards 0.12 eV/Å. Atoms tagged 0 stayed where the potentials put them, and those tagged 2 moved as one body. The undoped stacks' and crystalline oxides' values were calculated beforehand in the DFT code, with the same PAW files. A threshold shift is the vacuum step of a blank, which is the same stack with a layer of HfO₂, less this stack's.", "check_against_measurements": "This method missed its check: for six elements, differences between mean shifts were 0.32 V off, where 0.25 was allowed and predicting no change gives 0.44. That supports a large change's direction, and not its size. The other quantities are unchecked. No measured shift was compared for Ge. Measured with Ti alone, in other stacks: about +0.25 V for 1 nm of its oxide (Maeng et al., Applied Physics Letters 96, 082905, 2010).", "limits": "There is no silicon channel, gate metal or fixed charge, and the layer was put at the interface by hand. The potentials have no explicit long-range electrostatics. PET-MAD's energies favour large dipoles more than r²SCAN's do, so it probably exaggerates differences between layers. The slab's free faces can set its gap. The melt's height is fixed by an assumed volume for each oxide, which the added thickness mostly repeats.", "note": "This is one small glass. Its step scatters from glass to glass by 0.6 to 1.2 V, depending on the layer, so only the mean of many is a prediction. A state's shares are as the DFT code divides it among the atoms, and another division would give other shares.", "zero_of_the_shifts": "The blank only adds HfO₂ to HfO₂, which should shift nothing, yet its vacuum step lies 0.26 ± 0.05 V from that of the stack with no layer, for an unknown cause. So the zero of these shifts is unsure by about that much, and those from the blank were mostly more negative than the measured ones. This layer's mean shift is negative from the blank and positive from the stack with no layer, so the calculation doesn't show which way it moves a threshold.", "threshold_shift_of_all_cells_V": {"mean": -0.078, "standard_error": 0.054, "cells": 124, "mean_from_the_stack_with_no_layer": 0.187}, "r2SCAN": {"vacuum_step_hafnia_less_silica_eV": -1.631, "slab_gap_eV": 3.436, "highest_filled_state_shares": {"Si": 0.0, "O": 0.94, "Hf": 0.05, "Ti": 0.01, "Ge": 0.0}, "lowest_empty_state_shares": {"Si": 0.01, "O": 0.2, "Hf": 0.04, "Ti": 0.75, "Ge": 0.0}, "threshold_shift_V": 0.105, "largest_force_left_eV_per_angstrom": 0.114, "dopants": {"Ge": {"effective_coordination_number": 4.35, "oxygen_bond_angstrom": 1.799, "share_of_its_oxygens_on_Si": 0.11, "share_of_its_oxygens_on_Hf": 0.78}, "Ti": {"effective_coordination_number": 4.27, "oxygen_bond_angstrom": 1.862, "share_of_its_oxygens_on_Si": 0.29, "share_of_its_oxygens_on_Hf": 0.58}}, "Si_O_Si_bridges": 44, "oxygens_on_one_Si": 8, "O_O_bonds": 0}, "structure_from_the_learned_potentials": {"cell_angstrom": [10.5, 10.5, 29.0], "elements": "Si Si O O Si O Si O Si Si O O O O O O Si O O Si O O Si O O O O O Si O O O O Si O O Si Si O O Si O Si Si O O Si Si O O O O O O Si O O O O O O O Si O O Si O Si Si O O Si O O O Hf Hf O Hf Hf O Hf Hf O O O O O O Hf O O O O O O O O O Hf Hf O O O Hf Hf O O O Hf O O O O Hf O Hf O O Hf Hf O Hf Hf Hf Hf O O O O O Hf O Hf O O O O O Hf O O O Hf O O O O Ti O O Ge O O Ti O O Ge Ti Ti Ti O O O O O Ti O", "tags": "101011110001111000100001101100000001100111100011101010011100011000010001112212221112122122111221222121121112122221211122121121211122221121211122111111111111111111111111", "positions_angstrom": [[8.622, 5.167, 13.344], [3.743, 7.962, 6.204], [7.839, 6.545, 12.964], [6.683, 7.696, 8.099], [10.118, 5.146, 10.843], [1.278, 7.898, 9.501], [4.874, 9.248, 12.024], [2.704, 5.612, 9.247], [7.82, 4.75, 7.257], [2.595, 2.684, 7.534], [5.491, 1.182, 6.371], [2.62, 1.406, 12.532], [5.544, 5.45, 12.602], [3.387, 8.609, 12.22], [5.479, 9.672, 10.538], [7.615, 5.301, 8.776], [2.109, 6.927, 8.514], [10.08, 1.79, 8.37], [6.408, 6.742, 10.548], [6.416, 6.373, 8.984], [4.412, 10.348, 8.333], [3.906, 3.559, 7.853], [4.159, 0.345, 6.796], [7.01, 1.158, 15.386], [5.887, 8.161, 12.662], [9.396, 4.462, 7.094], [4.97, 2.806, 12.602], [4.291, 1.397, 10.55], [6.806, 7.455, 6.488], [1.114, 6.364, 7.382], [6.284, 1.548, 8.867], [2.072, 2.208, 8.97], [2.573, 7.153, 5.352], [4.028, 4.717, 8.974], [5.128, 5.672, 8.321], [0.05, 4.022, 9.742], [10.146, 8.002, 9.641], [6.64, 1.864, 7.302], [7.368, 5.939, 6.232], [3.126, 4.554, 12.701], [1.023, 1.684, 12.403], [8.983, 4.548, 11.876], [9.938, 9.53, 12.378], [9.496, 8.738, 6.559], [3.752, 9.564, 5.904], [1.523, 3.654, 6.86], [4.18, 1.463, 12.164], [0.533, 2.482, 9.48], [4.537, 4.247, 10.437], [0.493, 5.216, 5.164], [4.889, 10.317, 16.68], [6.892, 3.44, 7.024], [7.074, 5.538, 16.849], [9.544, 8.254, 8.121], [1.056, 6.641, 5.79], [9.638, 6.537, 10.144], [9.779, 9.15, 10.761], [0.485, 1.742, 10.882], [3.296, 7.754, 7.769], [2.926, 1.389, 6.643], [8.011, 1.134, 6.904], [8.488, 9.649, 13.115], [4.568, 4.287, 12.064], [10.473, 7.84, 5.607], [5.292, 7.533, 5.872], [9.605, 1.288, 6.876], [10.063, 10.273, 6.494], [5.199, 0.488, 9.579], [0.107, 3.94, 6.156], [7.954, 8.522, 6.017], [10.096, 2.412, 5.768], [6.44, 6.73, 12.167], [0.613, 2.299, 20.111], [3.28, 10.145, 18.902], [1.946, 4.014, 22.019], [8.666, 0.513, 23.401], [3.052, 9.32, 16.949], [4.665, 7.519, 21.825], [3.419, 0.515, 23.41], [6.08, 2.264, 22.3], [1.855, 6.542, 14.308], [1.509, 0.571, 19.391], [8.168, 0.726, 20.009], [9.917, 4.017, 21.814], [7.943, 8.389, 17.998], [9.916, 0.516, 21.818], [4.715, 2.268, 23.777], [3.515, 6.466, 19.709], [4.665, 0.519, 21.822], [0.833, 5.765, 22.3], [1.232, 10.214, 17.497], [1.699, 4.409, 15.372], [3.218, 1.879, 20.189], [9.914, 7.516, 21.815], [1.946, 7.517, 22.02], [0.762, 3.059, 13.195], [9.964, 2.268, 23.774], [7.524, 9.266, 23.824], [7.523, 5.761, 23.829], [5.019, 1.874, 16.339], [6.08, 9.265, 22.302], [0.937, 5.624, 20.177], [9.937, 5.401, 14.284], [2.273, 2.265, 23.836], [8.433, 7.51, 19.845], [4.857, 0.699, 19.628], [8.252, 9.358, 20.493], [2.274, 9.266, 23.835], [1.168, 9.303, 20.242], [3.418, 7.515, 23.412], [7.195, 0.515, 22.009], [4.665, 4.022, 21.825], [1.945, 0.515, 22.022], [0.436, 8.402, 12.966], [0.832, 2.265, 22.304], [4.618, 2.23, 18.215], [3.654, 3.716, 19.563], [4.931, 0.178, 12.849], [9.964, 9.261, 23.775], [8.669, 7.512, 23.401], [7.229, 4.491, 18.573], [7.522, 2.263, 23.823], [1.66, 7.393, 19.519], [9.986, 9.024, 17.356], [0.832, 9.264, 22.303], [10.417, 4.114, 19.211], [7.196, 4.015, 22.01], [6.867, 0.305, 18.287], [2.19, 7.675, 17.665], [2.076, 3.691, 18.284], [7.192, 7.513, 22.017], [3.418, 4.015, 23.411], [9.964, 5.762, 23.772], [8.668, 4.012, 23.4], [8.784, 5.399, 19.533], [2.989, 1.913, 16.089], [4.715, 5.766, 23.786], [9.569, 0.399, 18.571], [2.272, 5.766, 23.831], [8.671, 1.613, 17.035], [6.837, 8.87, 15.637], [6.52, 6.531, 19.838], [4.717, 9.268, 23.781], [6.078, 5.763, 22.308], [5.552, 9.271, 20.21], [7.12, 3.04, 16.953], [0.004, 5.026, 17.334], [10.428, 2.356, 16.614], [5.006, 7.514, 19.652], [0.86, 5.515, 11.806], [0.185, 0.399, 12.887], [6.698, 4.309, 15.665], [10.346, 7.635, 16.024], [6.418, 1.929, 20.258], [1.503, 4.782, 13.346], [10.201, 7.702, 18.891], [9.114, 10.328, 15.994], [6.398, 9.227, 17.329], [7.744, 10.12, 14.746], [0.418, 5.946, 15.791], [2.123, 8.195, 13.581], [7.663, 4.183, 14.222], [2.584, 9.152, 15.025], [5.106, 3.702, 15.424], [5.384, 4.411, 19.138], [8.673, 2.858, 18.877], [1.646, 3.06, 16.523], [5.06, 8.132, 17.869]]}, "structure_after_r2SCAN": {"cell_angstrom": [10.5, 10.5, 29.0], "elements": "Si Si O O Si O Si O Si Si O O O O O O Si O O Si O O Si O O O O O Si O O O O Si O O Si Si O O Si O Si Si O O Si Si O O O O O O Si O O O O O O O Si O O Si O Si Si O O Si O O O Hf Hf O Hf Hf O Hf Hf O O O O O O Hf O O O O O O O O O Hf Hf O O O Hf Hf O O O Hf O O O O Hf O Hf O O Hf Hf O Hf Hf Hf Hf O O O O O Hf O Hf O O O O O Hf O O O Hf O O O O Ti O O Ge O O Ti O O Ge Ti Ti Ti O O O O O Ti O", "tags": "101011110001111000100001101100000001100111100011101010011100011000010001112212221112122122111221222121121112122221211122121121211122221121211122111111111111111111111111", "positions_angstrom": [[8.688, 5.122, 13.238], [3.743, 7.962, 6.204], [7.841, 6.491, 12.935], [6.683, 7.696, 8.099], [10.094, 5.131, 10.713], [1.289, 7.893, 9.504], [4.917, 9.174, 11.852], [2.711, 5.615, 9.252], [7.82, 4.75, 7.257], [2.595, 2.684, 7.534], [5.491, 1.182, 6.371], [2.599, 1.291, 12.461], [5.538, 5.366, 12.586], [3.429, 8.543, 11.819], [5.656, 9.672, 10.465], [7.615, 5.301, 8.776], [2.109, 6.927, 8.514], [10.08, 1.79, 8.37], [6.385, 6.715, 10.546], [6.416, 6.373, 8.984], [4.412, 10.348, 8.333], [3.906, 3.559, 7.853], [4.159, 0.345, 6.796], [6.665, 1.046, 14.881], [5.865, 8.104, 12.612], [9.396, 4.462, 7.094], [4.999, 2.676, 12.516], [4.251, 1.297, 10.484], [6.806, 7.455, 6.488], [1.114, 6.364, 7.382], [6.284, 1.548, 8.867], [2.072, 2.208, 8.97], [2.573, 7.153, 5.352], [4.028, 4.717, 8.974], [5.128, 5.672, 8.321], [-0.005, 4.077, 9.542], [10.161, 8.021, 9.602], [6.64, 1.864, 7.302], [7.368, 5.939, 6.232], [3.121, 4.37, 12.609], [1.023, 1.685, 12.458], [8.97, 4.52, 11.741], [9.9, 9.555, 12.192], [9.496, 8.738, 6.559], [3.752, 9.564, 5.904], [1.523, 3.654, 6.86], [4.152, 1.365, 12.082], [0.531, 2.538, 9.458], [4.574, 4.19, 10.402], [0.493, 5.216, 5.164], [4.671, 10.192, 16.614], [6.892, 3.44, 7.024], [6.877, 5.344, 16.658], [9.544, 8.254, 8.121], [1.056, 6.641, 5.79], [9.628, 6.588, 10.157], [9.795, 9.277, 10.573], [0.502, 2.05, 10.977], [3.296, 7.754, 7.769], [2.926, 1.389, 6.643], [8.011, 1.134, 6.904], [8.393, 9.6, 12.778], [4.586, 4.182, 12.024], [10.473, 7.84, 5.607], [5.292, 7.533, 5.872], [9.605, 1.288, 6.876], [10.063, 10.273, 6.494], [5.246, 0.465, 9.542], [0.107, 3.94, 6.156], [7.954, 8.522, 6.017], [10.096, 2.412, 5.768], [6.434, 6.656, 12.156], [0.412, 2.04, 19.56], [2.969, 9.635, 18.501], [1.696, 3.729, 21.413], [8.416, 0.228, 22.795], [2.885, 8.91, 16.529], [4.414, 7.234, 21.22], [3.169, 0.23, 22.804], [5.83, 1.98, 21.694], [1.985, 6.545, 13.92], [1.203, 0.254, 18.811], [7.97, 0.434, 19.471], [9.666, 3.732, 21.209], [7.642, 8.107, 17.462], [9.665, 0.231, 21.213], [4.465, 1.983, 23.171], [3.21, 6.382, 19.092], [4.415, 0.234, 21.217], [0.582, 5.48, 21.695], [1.05, 9.829, 16.928], [1.765, 4.549, 15.24], [2.943, 1.48, 19.503], [9.664, 7.231, 21.21], [1.695, 7.232, 21.415], [0.869, 2.888, 13.539], [9.713, 1.983, 23.169], [7.273, 8.981, 23.219], [7.272, 5.476, 23.224], [4.778, 1.773, 15.736], [5.83, 8.98, 21.697], [0.728, 5.329, 19.584], [10.076, 5.334, 14.04], [2.022, 1.98, 23.23], [8.172, 7.196, 19.276], [4.59, 0.391, 18.882], [8.072, 9.059, 19.918], [2.023, 8.981, 23.229], [0.797, 8.994, 19.66], [3.167, 7.23, 22.806], [6.944, 0.23, 21.403], [4.415, 3.738, 21.219], [1.695, 0.23, 21.416], [0.421, 8.405, 12.694], [0.582, 1.98, 21.698], [4.325, 2.039, 17.611], [3.279, 3.347, 18.91], [4.902, 0.065, 12.758], [9.714, 8.976, 23.169], [8.419, 7.227, 22.796], [6.878, 4.158, 18.305], [7.272, 1.978, 23.218], [1.329, 7.118, 18.912], [9.656, 8.855, 16.816], [0.581, 8.979, 21.698], [10.158, 3.8, 18.644], [6.945, 3.73, 21.404], [6.864, 0.09, 17.718], [1.839, 7.182, 16.937], [1.727, 3.31, 17.628], [6.942, 7.228, 21.411], [3.167, 3.73, 22.806], [9.714, 5.478, 23.166], [8.418, 3.728, 22.794], [8.54, 5.098, 19.076], [2.795, 1.78, 15.414], [4.464, 5.481, 23.181], [9.493, 0.19, 18.086], [2.022, 5.481, 23.226], [8.397, 1.447, 16.578], [6.473, 8.754, 15.165], [6.247, 6.165, 19.344], [4.466, 8.983, 23.175], [5.828, 5.478, 21.702], [5.404, 8.995, 19.546], [6.859, 2.841, 16.57], [-0.214, 5.026, 16.949], [10.113, 2.301, 16.191], [4.761, 7.238, 19.074], [0.901, 5.339, 11.629], [0.101, 0.408, 12.784], [6.562, 4.22, 15.38], [10.1, 7.603, 15.436], [6.116, 1.652, 19.642], [1.519, 4.808, 13.247], [9.901, 7.432, 18.269], [8.759, 10.193, 15.522], [6.159, 8.998, 16.884], [7.383, 9.997, 14.269], [0.504, 6.033, 15.687], [2.152, 8.166, 13.17], [7.735, 4.109, 14.099], [2.694, 9.122, 14.585], [4.962, 3.666, 15.053], [4.945, 4.22, 18.591], [8.419, 2.547, 18.467], [1.376, 2.864, 15.745], [4.796, 7.807, 17.262]]}, "run_times": ["melt and quench of 2 cells with the learned potential PET-MAD, 64 runs (168 atoms): 2,078 to 5,121 s each on 4 vCPUs (AMD EPYC, Intel Xeon).", "r²SCAN relaxation, 128 runs (168 atoms): 101 to 669 s each on 16 vCPUs (AMD EPYC, Intel Xeon).", "HSE06 single point, 4 runs (168 atoms): 376 to 597 s each on 16 vCPUs (AMD EPYC)."]}